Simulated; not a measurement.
{"formula": "V2O3(SO4)2", "space_group": "P2_1/c", "property": "relaxed structure and formation energy", "method": {"name": "r²SCAN", "program": "dft", "known_error": "On oxides and halides in our tests, it missed measured formation enthalpies by 0.07 eV per atom and volumes by 1% on average. Its competing phases and elements may have used any of our builds. Put on one zero, their energies agreed within 0.13 meV per atom in nine of ten, but about one magnetic run in fifty ended in another state."}, "notes": ["A learned potential took the relaxation's first steps, and DFT finished it. No distortion of lower symmetry was looked for, except any that an order of spins or orbitals brings, so the crystal may be unstable against one.", "The hull is built from a list of measured and predicted phases of these elements, in the same method. Most of those were relaxed by a learned potential and then loosely by DFT, which in a few left the potential's cell as it was.", "In our tests the cohesive energies of 22 transition metals missed by 0.4 eV per atom on average, and a compound carries its elements' errors in proportion.", "A label such as V1 counts that element's sites, in the structure's order.", "The formation energy is relative to bcc V, orthorhombic S₈ and O₂ molecules.", "Our list of phases has no other structure of this formula, so none was compared.", "In our tests on thirteen oxides of pentavalent V, the gap in r²SCAN was from 13% narrower than the measured one to 30% wider, and more often wider."], "values": {"formation_energy_eV_per_atom": -1.859, "energy_above_hull_meV_per_atom": 0, "cohesive_energy_eV_per_atom": 4.96, "band_gap_eV": 2.51, "gap_is_direct": true, "least_direct_gap_eV": 2.51, "density_g_per_cm3": 2.77, "volume_Å3_per_atom": 13.65, "magnetic_order": "none", "dimensions_of_bonding": 3, "is_polar": false, "nearest_neighbours_Å": {"S–O": 1.44, "V–O": 1.55}, "neighbours": {"V1 and V2": "6 O (1 at 1.55, 4 at 1.77 to 1.98 and 1 at 2.37 to 2.44 Å) [VO₆ octahedron, uneven bonds, angles 77 to 102°]", "S1 and S2": "4 O at 1.44 to 1.50 Å", "O1 and O10": "1 S at 1.44 to 1.45 Å and 1 V at 2.37 to 2.44 Å (S–O–V 129 to 130°)", "O2, O3, O4, O5, O9 and O11": "1 S at 1.48 to 1.50 Å and 1 V at 1.94 to 1.98 Å (S–O–V 127 to 142°)", "O6 and O8": "1 V at 1.55 Å", "O7": "2 V at 1.77 and 1.78 Å (152° apart)"}, "shortest_distances_of_other_pairs_Å": {"V–V": 3.45}, "lowest_mixture_of_other_formulas": [{"formula": "VO(SO4)", "space_group": "Pnma", "share_of_atoms": 0.933, "formation_energy_eV_per_atom": -1.928, "structure_is_from": "the Materials Project"}, {"formula": "O2", "space_group": "C2/m", "share_of_atoms": 0.067, "formation_energy_eV_per_atom": -0.028, "structure_is_from": "the Materials Project"}], "energy_above_that_mixture_meV_per_atom": -57}, "measured": ["Measured at an unlisted temperature: a = 9.891 Å, b = 8.913 Å, c = 9.472 Å and β = 104.56° (Richter and Mattes, Zeitschrift für anorganische und allgemeine Chemie 611, 158, 1992; COD 1537025). The relaxed volume is 1.3% larger. In the measured cell, the relaxed fractional coordinates put every atom within 0.08 Å of its measured place.", "Measured: volume 13.47 Å³/atom (diffraction)."], "structure": {"cell": {"a": 9.889, "b": 9.01, "c": 9.525, "beta": 105.18}, "sites": [["V", "4e", 0.1689, 0.1292, 0.3582], ["V", "4e", 0.3221, 0.6253, 0.1219], ["S", "4e", 0.0265, 0.7146, 0.927], ["S", "4e", 0.3971, 0.5755, 0.7889], ["O", "4e", 0.0034, 0.5716, 0.8562], ["O", "4e", 0.025, 0.1598, 0.174], ["O", "4e", 0.042, 0.2297, 0.4518], ["O", "4e", 0.1785, 0.7448, 0.9897], ["O", "4e", 0.2507, 0.5153, 0.7484], ["O", "4e", 0.254, 0.6089, 0.2506], ["O", "4e", 0.2586, 0.0374, 0.5207], ["O", "4e", 0.2673, 0.2373, 0.8543], ["O", "4e", 0.409, 0.6773, 0.6701], ["O", "4e", 0.4307, 0.6481, 0.9292], ["O", "4e", 0.4923, 0.0506, 0.2834]], "relaxed_in": "r²SCAN", "before_relaxation": {"source": "a measured one from the Crystallography Open Database", "space_group": "P2_1/c", "cell": {"a": 9.891, "b": 8.913, "c": 9.472, "beta": 104.56}, "sites": [["V", "4e", 0.1647, 0.1273, 0.3566], ["V", "4e", 0.3249, 0.6259, 0.1174], ["S", "4e", 0.0301, 0.7176, 0.9288], ["S", "4e", 0.3957, 0.5737, 0.7863], ["O", "4e", 0.0065, 0.573, 0.8573], ["O", "4e", 0.0221, 0.1559, 0.1722], ["O", "4e", 0.0357, 0.2314, 0.448], ["O", "4e", 0.1817, 0.747, 0.9881], ["O", "4e", 0.249, 0.5161, 0.745], ["O", "4e", 0.2567, 0.607, 0.2485], ["O", "4e", 0.26, 0.0414, 0.5212], ["O", "4e", 0.2608, 0.2348, 0.8496], ["O", "4e", 0.4116, 0.6749, 0.6674], ["O", "4e", 0.4282, 0.6489, 0.9269], ["O", "4e", 0.4886, 0.0555, 0.2841]]}}, "notes_on_the_results": {"notes": ["Through its 6 O, each V shares corners with 1 V (V–O–V 152°) and 4 S. Through its 4 O, each S shares corners with 4 V.", "The relaxed crystal is itself among the listed phases, one from the Materials Project, and the Materials Project or the COD lists a sample in its space group.", "No moments survive from a start with parallel spins.", "The band gap is direct, at Γ. The valence bands are as high at the zone-boundary point k = (0.5, 0, 0), to within 0.01 eV. Here k is in the reciprocal axes of the conventional cell."]}, "run_times": {"relaxation_and_ground_state": ["The learned potential PET-OMat, first guess at the structure, which DFT may not use (60 atoms): 19 s on 4 vCPUs (AMD EPYC).", "r²SCAN single point, 2 runs (60 atoms): 21 s (18 k-points, spin-polarised) and 31 s (48 k-points) on 16 vCPUs (AMD EPYC).", "r²SCAN relaxation (60 atoms, 18 k-points, 9 steps): 33 s on 16 vCPUs (AMD EPYC).", "r²SCAN single point with band energies, 2 runs (60 atoms, 18 k-points): 22 s (bands at 20 k-points) and 46 s (bands at 60 k-points) on 16 vCPUs (AMD EPYC).", "Together these used 42 vCPU-minutes."]}}